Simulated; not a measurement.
{"formula": "YCoF5", "space_group": "C2/c", "property": "lattice thermal conductivity", "of": {"temperature_K": 600}, "method": {"name": "the phonons' Boltzmann equation with three-phonon, four-phonon and isotope scattering but none by spins, and wave-like tunnelling between branches, on forces from r²SCAN+U", "program": "The DFT code, phono3py 4.13 and FourPhonon 1.3, with our own scripts for the force constants", "known_error": "In our tests near 300 K, some in PBEsol, crystals that were too anharmonic for this method or had imaginary modes came out at 0.3 to 4 times the measured value."}, "notes": ["The crystal is taken as perfectly ordered, and any mixing of its elements on one kind of site, as in a solid solution, would usually lower the conductivity, and greatly if their masses differ widely.", "The forces are those of the antiferromagnetic state that was calculated, at 0 K. Heat that the spins carry is left out, and so is their scattering of phonons. That scattering would lower the lattice's part, above all where the spins are disordered. In our test at 300 K, MnF₂, MnO and MnTe, and NiO and Fe₂O₃ with a U, came out at 0.7 to 1.4 times their measured conductivities, but Cr₂O₃ at 3.4 times.", "An element's sites are numbered in the order in which the structure lists them.", "Wavevectors q are in the reciprocal axes of the conventional cell.", "The remaining notes are on the crystal's structure and ground state.", "In our tests on five chlorides and bromides, the gap in r²SCAN with a U was up to 1.5 eV too narrow. We have tested no fluoride, whose gap may be several eV too narrow.", "r²SCAN+U can choose the wrong magnetic order, or give one to a crystal that really has none."], "caution": "Some of these results are doubtful; see the notes after them.", "values": {"conductivity_W_per_m_K": null}, "structure": {"cell": {"a": 8.975, "b": 6.667, "c": 7.509, "beta": 114.11}, "sites": [["Y", "4e", 0, 0.4467, 0.25], ["Co", "4a", 0, 0, 0], ["F", "4e", 0, 0.1119, 0.25], ["F", "8f", 0.0101, 0.3136, 0.9653], ["F", "8f", 0.2403, 0.0274, 0.6264]], "relaxed_in": "r²SCAN+U (U = 2.3 eV on Co)", "starting_structure": "a calculated one from the Alexandria database"}, "ground_state": {"method": "r²SCAN+U", "program": "dft", "energy_above_hull_meV_per_atom": 67, "magnetic_order": "antiferromagnetic"}, "notes_on_the_results": {"notes": ["The conductivity isn't settled, since at 600 K the calculated widths of its phonons are on average 14.2% of their frequencies, and we trust this perturbation theory only up to 8%. Without four-phonon scattering, whose calculated rates are unsure once they are so high, the mean width would be 8.3%. The fitted force constants give no imaginary phonon.", "The solution itself came to 1.73 W/(m K), as a mean over directions. That and the figures below may be far off, and count as no values. In our tests, crystals that were too anharmonic mostly came out at 0.4 to 0.9 times their measured conductivities, but CuI at 4 times. The force constants were fitted to the forces in 100 randomly displaced supercells, with Born charges found by perturbation theory with PBEsol+U, on the crystal as relaxed in that, with a U of 3.32 eV on Co.", "By direction, the solution came to 2.22 W/(m K) along a, 1.29 along b and 1.52 along c, and its principal values are 1.29, 1.52 and 2.37. The lowest lies along b.", "The heat capacity is 2.72 MJ/(m³ K). In displacements as large as classical thermal motion's, the cubic forces are 29% of the harmonic ones. The strongest bonds set that figure, which says little of a loosely held atom. Over all the modes, most of which carry little heat, the phonons' widths are on average 14.2% of their frequencies, and would be 8.3% without four-phonon scattering. Four-phonon collisions make 37% of the scattering of those that carry the heat.", "Half of the heat is carried by phonons below 67 cm⁻¹, and nine tenths below 303, in a spectrum that reaches 622. Half is carried by free paths of over 2.4 nm, in modes that hold 1.5% of the heat capacity. Half is carried by phonons that are faster than 3.0 km/s, and half by those that live longer than 0.70 ps. These medians follow whichever modes still carry the heat, so more scattering can raise them.", "By frequency, in steps of 50 cm⁻¹ from zero, the shares of the heat are 37, 29, 9, 6, 4, 4, 2, 1, 2 and 2%, with 3% above 500. By branch, counted from the lowest at each wavevector, the first 6 carry 23, 23, 12, 4, 4 and 2%, and the other 36 together 33%.", "These are the 8 modes with the largest shares of the heat on this mesh of 490 wavevectors, each with its number of equivalent wavevectors, its frequency, speed and lifetime, and their joint share: branch 2 at q = (0, 0, 1/7), ×2, 26 cm⁻¹, 7.2 km/s, 4.7 ps, 3.5%; branch 2 at q = (0, 1/7, 1/7), ×4, 30 cm⁻¹, 5.6 km/s, 3.1 ps, 2.6%; branch 2 at q = (1/5, 0, −1/7), ×2, 40 cm⁻¹, 5.1 km/s, 4.7 ps, 2.0%; branch 1 at q = (0, 0, 1/7), ×2, 21 cm⁻¹, 3.2 km/s, 14 ps, 2.0%; branch 1 at q = (1/5, 1/7, −2/7), ×4, 33 cm⁻¹, 5.0 km/s, 3.2 ps, 1.8%; branch 2 at q = (0, 1/7, 0), ×2, 23 cm⁻¹, 3.2 km/s, 10 ps, 1.7%; branch 1 at q = (0, 1/7, 1/7), ×4, 29 cm⁻¹, 3.0 km/s, 6.8 ps, 1.6%; branch 1 at q = (1/5, 1/7, −1/7), ×4, 30 cm⁻¹, 2.8 km/s, 6.6 ps, 1.4%. The modes nearest Γ also stand for the longer waves that the mesh misses, so their shares, and those of the lowest frequencies, depend on the mesh. The four-phonon rates are sampled at random, so the lifetime and share of a mode that is scattered mostly that way can be far off.", "It would be 47% higher without four-phonon scattering, the same with one isotope of each element, and the same by relaxation times, which treat every collision as resisting the flow. Tunnelling between modes gives 45% of it, or 0.78 W/(m K), which is left out of the shares of the heat above. Our own correction for the longest sound waves, which phono3py's mesh samples poorly, gives 6% of the conductivity. In grains of 100 nm, whose walls scatter every phonon, it is 1.65 W/(m K), or 95% as much. That includes 0.77 W/(m K) of tunnelling, which was calculated again with the walls' scattering added to the modes' widths. Of the heat in those grains, tunnelling aside, half is carried below 71 cm⁻¹ and nine tenths below 317, and the lowest three branches carry 54%. With tunnelling, the conductivity within such a grain is 2.12 W/(m K) along a, 1.23 along b and 1.44 along c. Tunnelling isn't calculated again for the mean values without four-phonon scattering and with one isotope of each element, but is held at 0.78 W/(m K).", "By the fitted force constants, the lowest optical mode at Γ is 45 cm⁻¹, with 100% of its kinetic energy on F (56% on F3 and 31% on F2); and the lowest mode of the waves that double the cell, at q = (1/2, 1/2, 0), is 31 cm⁻¹, with 100% of its kinetic energy on F (54% on F3 and 30% on F1). Under 40 cm⁻¹ the fit can be off by tens of cm⁻¹, and can hide a weak instability. A mode can be low because its atoms are heavy, so these shares needn't show which atom is held most loosely.", "At 600 K its phonons are strongly damped. Heat then also shifts their frequencies, which is left out, and can change the value by a third or more.", "A separate calculation of its harmonic spectrum, by frozen waves, found no imaginary mode at its own wavevectors."]}, "run_times": {"this_property": ["Drawing of randomly displaced supercells: 2 s on 4 vCPUs (AMD EPYC).", "r²SCAN+U single point, 100 runs (spin-polarised): from 24 s (42 atoms, 2×2×2 k-mesh) to 3.5 min (70 atoms, 2×2×2 k-mesh) on 16 vCPUs (Intel Xeon), summing to 2.1 h.", "r²SCAN+U single point, 4 runs (42 atoms, 4 k-points, spin-polarised): 78 s to 1.8 min each on 4 vCPUs (Intel Xeon), summing to 6.1 min.", "PBEsol+U single point, 4 runs (14 atoms, spin-polarised): from 13 s (30 k-points, light settings) to 23 s (48 k-points) on 4 vCPUs (Intel Xeon), summing to 72 s.", "PBEsol+U single point (14 atoms, 192 k-points, spin-polarised): 24 s on 16 vCPUs (Intel Xeon).", "PBEsol+U search for the lowest filling of the orbitals, 2 runs (14 atoms, 16 k-points, spin-polarised, light settings): 13 s to 3.9 min each on 4 vCPUs (Intel Xeon).", "PBEsol+U relaxation (14 atoms, 48 k-points, spin-polarised, 5 steps): 12 s on 16 vCPUs (Intel Xeon).", "PBEsol+U single point with band energies, 2 runs (14 atoms, 192 k-points, spin-polarised): 16 s (bands at 42 k-points) and 42 s (bands at 188 k-points) on 16 vCPUs (Intel Xeon).", "PBEsol+U DFPT permittivity and Born charges with their ground state (14 atoms, 48 k-points, further k-points of its own for the field's response, spin-polarised): 2.2 min on 16 vCPUs (Intel Xeon).", "phono3py and FourPhonon, phonon Boltzmann transport with three-phonon scattering and randomly sampled four-phonon processes, after a fit of force constants to given forces (14 atoms, 490 three-phonon q-points): 5.4 min on 16 vCPUs (Intel Xeon).", "Together these used 36 vCPU-hours."]}}